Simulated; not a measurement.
{"what": "The passage of one Cu atom through monolayer 1H-MoTe₂ with two Te vacancies, one in each face and as close as they can be.", "series": ["Metals through monolayer 1H-MoTe₂ with two Te vacancies, one in each face and as close as they can be (the metal changes)", "Cu through openings in monolayer 1H-MoTe₂ (the opening changes)", "Cu through sheets with two chalcogen vacancies, one in each face and as close as they can be (the sheet changes)"], "method": "Plane-wave PAW DFT in our DFT code, with a smooth cutoff about 450 eV, Gaussian smearing of 0.01 eV, a dipole correction and a search for lower electronic states at each minimum and top. Structures, and every value that names no other method, are from r²SCAN+rVV10 on Γ alone, at its own lattice constant. The values of HSE06+rVV10, rev-vdW-DF2, RPBE are single points at those structures, and not their own minima or saddles. HSE06's rVV10 has our DFT code's own fitted damping. RPBE has no dispersion. Each value under energies includes the change that r²SCAN+rVV10 gave on a Γ-centred 3×3 k-mesh. The periodic cell is neutral, with one guest, and the sheet free-standing, with no substrate, metal film or field. Energies are static, with no zero-point or thermal terms, and with collinear spin and no spin–orbit coupling.", "search": "The learned potential PET-MAD-S 1.6 proposed the structures: it dropped the atom on up to ten spots of each face (or of one, where they're alike) and put it at 16 random places in the sheet, all within 2.6 Å of the defect's middle, and relaxed 14 ways through, of which 3 had their minima relaxed in DFT. The minima and tops given here were then relaxed in r²SCAN+rVV10, with every atom free and the cell fixed, the tops by a climbing elastic band. The atom was also dropped into the widest channel in r²SCAN+rVV10 itself. The path is the lowest over all those hops, which may be joined through copies by symmetry. Hops that looked far lower than the highest weren't climbed. No path was tried on which the atom stays behind in place of one of the sheet's, so a lower route may exist.", "lab_check": "The barriers are unchecked, as we found no measured one for a metal's passage through a known opening. Against related measurements, mostly on supported sheets or bulk crystals, r²SCAN+rVV10 missed two of our marks. Taking a top under the free atom's energy plus 0.3 eV as passable, it gave 4 of 5 reported outcomes (3 of them inferred with DFT's help), but not the only one that was blocked, Au at bilayer silica. For K on graphene it gave a binding 46% (0.46 eV) stronger, and a height just over 7% lower, than those on graphite, against marks of 25% and 7%. It met our marks on 6 bond lengths in graphene's holes (1.2% off on average; 4 are EXAFS fits of N-doped carbon powders) and on adatoms' sites and magnetism (5 of 6 right, but not Co's site).", "known_errors": "The search can miss a lower path or minimum. A second one, with other random starts and twice the effort, moved 5 of 58 random cases' barriers by over 0.1 eV: one down by 0.4 eV (53%), and four up by 8 to 14%. Another learned potential led DFT to a barrier over 0.1 eV lower in 2 of 27 (by 4 to 5%), and to such a deeper minimum in 1 of 28 (by 7% of its binding). Cells about twice as large moved 10 barriers by 0.05 eV on average (1.5% of their mean, but 45% of the smallest), and their binding energies by up to 7%, though the cases that depend most on the k-mesh weren't among them. In 4 cases VASP, on the same structures, differed by up to 0.02 eV in the barrier (at most 8%) and up to 0.13 eV in the binding energy (29% of that one).", "definitions": "A minimum counts if the guest has pulled none of the sheet's atoms from its place and lies within 3.4 Å of the defect's axis, or else only where no other was found. A landing is the lowest such one that an atom dropped from that side relaxed into, which can lie within the sheet, or at which the proposed paths stopped at over 2.3 Å from the middle on that side, if the way from there has the same top. A barrier is the path's top over that landing, so it leaves out the energy to get away again afterwards. The binding energy is the free atom's and the empty sheet's, less that of the deepest minimum that counts, which needn't lie on the path. A height is over the sheet's middle plane, as that lies about the atom. The solid metal is fcc Cu.", "empty_sheet": {"cell": "Mo21Te40", "unstrained_lattice_constant_A": 3.54, "faces_are_alike": true, "widest_straight_channel_radius_to_the_nuclei_A": 1.87, "cell_moment_muB": {"r²SCAN+rVV10": 0.0, "HSE06+rVV10": 0.0, "rev-vdW-DF2": 0.0, "RPBE": 0.0}, "highest_filled_and_lowest_empty_level_from_the_upper_vacuum_eV": {"r²SCAN+rVV10": [-5.1, -4.03], "HSE06+rVV10": [-5.35, -3.89]}, "about": "This is the lowest form that was found from starts near the plain cut. One whose atoms have hopped to other sites could be lower.", "largest_move_as_the_opening_relaxed_A": 0.45}, "free_atom_moment_muB": {"r²SCAN+rVV10": 1.0, "HSE06+rVV10": 1.0, "rev-vdW-DF2": 1.0, "RPBE": 1.0}, "outcome": "In r²SCAN+rVV10 the opening holds the atom 1.4 eV more tightly than the perfect sheet does, so getting away costs more than passing.", "energies": {"barrier_from_above_eV": {"r²SCAN+rVV10": 0.77, "HSE06+rVV10": 0.86, "rev-vdW-DF2": 0.89, "RPBE": 0.96}, "binding_energy_eV": {"r²SCAN+rVV10": 3.14, "HSE06+rVV10": 2.99, "rev-vdW-DF2": 2.71, "RPBE": 2.13}, "top_over_the_free_atom_eV": {"r²SCAN+rVV10": -2.38, "HSE06+rVV10": -2.13, "rev-vdW-DF2": -1.82, "RPBE": -1.18}, "deepest_minimum_over_the_solid_metal_eV": {"r²SCAN+rVV10": 0.99}, "top_over_the_solid_metal_eV": {"r²SCAN+rVV10": 1.76}, "deepest_minimum_over_an_adatom_on_the_perfect_sheet_eV": {"r²SCAN+rVV10": -1.39, "HSE06+rVV10": -1.49, "rev-vdW-DF2": -1.41, "RPBE": -1.37}, "top_over_an_adatom_on_the_perfect_sheet_eV": {"r²SCAN+rVV10": -0.62, "HSE06+rVV10": -0.64, "rev-vdW-DF2": -0.52, "RPBE": -0.41}}, "agreement": {"barrier_from_above": "The 4 functionals span 0.19 eV (25% of r²SCAN+rVV10's value), and agree on the sign.", "binding_energy": "The 4 functionals span 1.01 eV (32% of r²SCAN+rVV10's value), and agree on the sign.", "top_over_the_free_atom": "The 4 functionals span 1.20 eV (50% of r²SCAN+rVV10's value), and agree on the sign."}, "rates": {"about": "log₁₀ of the passages a second of an atom at the upper landing, by Arrhenius's law with an assumed, and not calculated, attempt frequency of 10¹³ per second. It leaves out getting away on the far side, and the atom's leaving by easier ways.", "at_100_C": {"r²SCAN+rVV10": 2.6, "HSE06+rVV10": 1.4, "rev-vdW-DF2": 1.0, "RPBE": 0.0, "spread_in_decades": 2.6}, "at_400_C": {"r²SCAN+rVV10": 7.2, "HSE06+rVV10": 6.6, "rev-vdW-DF2": 6.3, "RPBE": 5.8, "spread_in_decades": 1.4}}, "landing_from_above": {"height_A": 1.94, "nearest_neighbours_A": {"Mo": [2.58, 2.59, 2.59]}, "guest_hirshfeld_moment_muB": 0.05, "guest_bader_charge_e": 0.02, "largest_move_of_a_sheet_atom_A": 0.19, "cell_moment_muB": {"r²SCAN+rVV10": 1.0, "HSE06+rVV10": 1.0, "rev-vdW-DF2": 1.0, "RPBE": 1.0}, "highest_filled_and_lowest_empty_level_from_the_upper_vacuum_eV": {"r²SCAN+rVV10": [-4.59, -4.0], "HSE06+rVV10": [-4.99, -3.87]}}, "top_of_the_path": {"height_A": 0.0, "nearest_neighbours_A": {"Mo": [2.4, 2.45, 2.67, 2.92], "Te": [2.69, 2.69, 2.81, 2.81]}, "guest_hirshfeld_moment_muB": 0.06, "guest_bader_charge_e": -0.16, "sheet_bonds_opened": ["Mo–Mo from 2.76 to 4.34 Å"], "sheet_bonds_made": ["Mo–Mo from 3.51 to 2.75 Å", "Mo–Te from 4.14 to 3.11 Å", "Mo–Te from 4.14 to 3.11 Å"], "largest_move_of_a_sheet_atom_A": 0.98, "cell_moment_muB": {"r²SCAN+rVV10": 1.0, "HSE06+rVV10": 1.0, "rev-vdW-DF2": 1.0, "RPBE": 1.0}, "highest_filled_and_lowest_empty_level_from_the_upper_vacuum_eV": {"r²SCAN+rVV10": [-4.94, -4.41], "HSE06+rVV10": [-5.25, -4.32]}, "energy_of_bending_the_sheet_alone_eV": 2.24}, "path": {"about": "From above to below, in r²SCAN+rVV10, without the finer mesh. Energies count from the landing from above, and the images' include the smearing's entropy.", "steps": [{"minimum_eV": 0.0, "height_A": 1.94, "nearest_neighbours_A": {"Mo": [2.58, 2.59, 2.59]}}, {"hop": "climbed", "top_eV": 0.6, "images_height_A": [1.94, 1.94, 1.9, 1.79, 1.37, 1.07, 0.78], "images_eV": [0.0, 0.01, 0.22, 0.53, 0.6, 0.6, 0.6], "images_cell_moment_muB": [1.0, 1.0, 1.0, 1.0, 1.0, 1.0, 1.0]}, {"minimum_eV": 0.6, "height_A": 0.78, "nearest_neighbours_A": {"Mo": [2.41, 2.44, 2.85, 2.88], "Te": [2.52, 2.63]}}, {"hop": "climbed", "top_eV": 0.7, "images_height_A": [0.78, 0.0, -0.66, -1.14, -1.67, -1.85, -1.93, -1.94], "images_eV": [0.6, 0.7, 0.6, 0.61, 0.56, 0.36, 0.02, 0.0], "images_cell_moment_muB": [1.0, 1.0, 1.0, 1.0, 1.0, 1.0, 1.0, 1.0]}, {"minimum_eV": 0.0, "height_A": -1.94, "nearest_neighbours_A": {"Mo": [2.58, 2.59, 2.59]}}], "crosses_this_far_from_the_axis_A": 1.5, "higher_paths_tops_eV": [0.88, 1.04]}, "structures": {"about": "Cartesian positions in Å, from r²SCAN+rVV10, of the guest and of 24 of the sheet's atoms about its way.", "cell": [[15.928, 3.065, 0.0], [-10.619, 12.261, 0.0], [0.0, 0.0, 18.0]], "empty": ["Mo -1.38 0.81 0.00", "Mo -3.51 4.02 0.00", "Te -1.70 2.90 1.77", "Te -1.70 2.90 -1.77", "Mo 3.48 -2.01 0.00", "Mo 1.39 0.79 0.00", "Te 3.36 0.02 1.77", "Te 3.36 0.02 -1.77", "Mo 0.00 4.02 0.00", "Te 1.70 2.88 1.77", "Te 1.70 2.88 -1.77", "Te -5.28 -3.04 1.79", "Te -5.28 -3.04 -1.79", "Mo -1.73 -5.05 0.00", "Mo -3.48 -2.01 0.00", "Te -1.66 -2.92 1.77", "Te -1.66 -2.92 -1.77", "Mo -5.23 1.04 0.00", "Te -3.35 0.03 1.77", "Te -3.35 0.03 -1.77", "Mo 1.72 -5.05 0.00", "Mo -0.01 -1.60 0.00", "Te 1.65 -2.91 1.77", "Te 1.65 -2.91 -1.77"], "landing_from_above": ["Cu -0.09 -0.05 1.94", "Mo -1.45 0.98 -0.01", "Mo -3.52 4.06 0.00", "Te -1.73 3.00 1.79", "Te -1.72 3.00 -1.80", "Mo 3.51 -2.05 0.00", "Mo 1.40 0.79 0.02", "Te 3.37 -0.01 1.78", "Te 3.35 -0.01 -1.77", "Mo -0.01 4.07 0.00", "Te 1.68 2.91 1.77", "Te 1.67 2.90 -1.76", "Te -5.29 -3.04 1.80", "Te -5.28 -3.04 -1.80", "Mo -1.72 -5.06 0.00", "Mo -3.50 -2.02 0.00", "Te -1.66 -2.93 1.75", "Te -1.66 -2.93 -1.76", "Mo -5.24 1.04 0.00", "Te -3.36 0.04 1.75", "Te -3.36 0.04 -1.76", "Mo 1.74 -5.08 0.00", "Mo 0.11 -1.74 -0.01", "Te 1.72 -2.99 1.79", "Te 1.72 -2.99 -1.80"], "top_of_the_path": ["Cu -1.23 -0.76 0.00", "Mo -1.57 1.61 0.00", "Mo -3.55 4.17 0.00", "Te -1.78 3.32 1.95", "Te -1.78 3.32 -1.94", "Mo 3.61 -2.36 0.00", "Mo 0.89 1.24 0.00", "Te 2.86 -0.19 1.63", "Te 2.86 -0.19 -1.63", "Mo -0.05 4.24 0.00", "Te 1.55 3.02 1.85", "Te 1.55 3.02 -1.85", "Te -5.29 -3.01 1.84", "Te -5.29 -3.01 -1.84", "Mo -1.64 -5.08 0.00", "Mo -3.55 -2.07 0.00", "Te -1.41 -2.86 1.66", "Te -1.41 -2.86 -1.66", "Mo -5.25 1.02 0.00", "Te -3.28 0.11 1.72", "Te -3.28 0.11 -1.71", "Mo 1.80 -5.22 0.00", "Mo 0.89 -1.97 0.00", "Te 1.98 -3.36 1.95", "Te 1.98 -3.36 -1.95"]}, "run_times": ["relaxation with r²SCAN+rVV10 in our DFT code (3 atoms): 9 s on 8 vCPUs (AMD EPYC).", "starting structures, relaxed by the learned potential PET-MAD-S 1.6 (61 atoms): 36 s on 4 vCPUs (AMD EPYC).", "r²SCAN+rVV10 relaxations in our DFT code, with searches for lower electronic states, 18 runs (61 to 62 atoms): 117 to 268 s each on 16 vCPUs (AMD EPYC).", "a search for resting places and paths, by the learned potential PET-MAD-S 1.6 (62 atoms): 775 s on 8 vCPUs (AMD EPYC).", "r²SCAN+rVV10 climbing elastic band in our DFT code, with a search for lower electronic states at its top, 4 runs (62 atoms): 1,253 to 2,098 s each on 16 vCPUs (AMD EPYC).", "single points in our DFT code, with searches for lower electronic states, by r²SCAN+rVV10, rev-vdW-DF2, RPBE, 4 runs (1 to 62 atoms): 31 to 562 s each on 16 vCPUs (AMD EPYC).", "HSE06+rVV10 single point in our DFT code, started from r²SCAN+rVV10's, with searches for lower electronic states, 4 runs (1 to 62 atoms): 22 to 129 s each on one H200.", "single points in our DFT code, with searches for lower electronic states, by r²SCAN+rVV10 (61 atoms): 156 s on 16 vCPUs (AMD EPYC).", "r²SCAN+rVV10 relaxation of the solid metal in our DFT code (1 atoms): 8 s on 8 vCPUs (AMD EPYC)."]}